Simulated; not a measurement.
{"formula": "BaZrO3", "space_group": "Pm-3m", "property": "the phonon spectrum, its stability, and the vibrational entropy and zero-point energy", "method": {"name": "harmonic phonons, starting from the crystal as relaxed in r²SCAN", "program": "dft", "settings": {"functional": "PBEsol"}, "run_in": "PBEsol", "as_run": ["The crystal was first relaxed again in that method, from 14.87 to 14.61 Å³ per atom.", "The LO–TO splitting is from Born charges and ε∞ found by perturbation theory with PBEsol."], "by_quantity": ["highest phonon at Γ without LO–TO splitting: PBEsol, harmonic, on the crystal relaxed again in that"], "in_general": "Force constants come from frozen waves, after relaxing the crystal again if the functional is another, and the LO–TO splitting from Born charges. Anharmonicity is left out, so a structure that heat keeps stable can have imaginary modes. Soft modes depend strongly on the cell, and therefore on the functional. Nine in ten simple crystals' entropies lie within 6% of measured ones (76 tests; CRC Handbook; Robie and Hemingway, 1995). The DFT code gives the forces and Born charges. Our own scripts find the force constants and frequencies at the calculated wavevectors. phonopy interpolates between them, and the scripts sum over its modes."}, "notes": ["Harmonic phonons with PBEsol, by frozen waves at 10 distinct wavevectors, interpolated by phonopy from a superlattice that is at least 16 Å across. The crystal was first relaxed again in that method, from 14.87 to 14.61 Å³ per atom. The LO–TO splitting is from Born charges and ε∞ found by perturbation theory with PBEsol.", "Dispersion: every mode's frequency in cm⁻¹ along three lines from Γ, in the reciprocal axes of the conventional cell, up to the wave that doubles the primitive cell. A point with * is interpolated. At ζ = 0 the modes have the field of a long wave along that line."], "caution": "Some of these results are doubtful; see the notes after them.", "structure": {"cell": {"a": 4.205}, "sites": [["Ba", "1a", 0, 0, 0], ["Zr", "1b", 0.5, 0.5, 0.5], ["O", "3c", 0, 0.5, 0.5]], "relaxed_in": "r²SCAN", "starting_structure": "a measured one from the Crystallography Open Database"}, "values": {"has_no_imaginary_phonon_by_PBEsol": false, "lowest_optical_phonon_at_Γ_(negative_if_imaginary)_by_PBEsol_in_cm⁻¹": 89, "highest_phonon_at_Γ_without_the_LO_shift_by_PBEsol_in_cm⁻¹": 502, "lowest_phonon_among_the_waves_that_double_the_cell_(negative_if_imaginary)_by_PBEsol_in_cm⁻¹": -71, "most_imaginary_phonon_(negative_or_0_if_there_is_none)_by_PBEsol_in_cm⁻¹": -71, "top_of_the_phonon_spectrum_by_PBEsol_in_cm⁻¹": 799, "mean_phonon_frequency_by_PBEsol_in_cm⁻¹": null, "ratio_of_the_lowest_phonon_gap's_upper_edge_to_its_lower_(1_if_there_is_no_gap)_by_PBEsol": null, "zero-point_energy_by_PBEsol_in_meV_per_atom": null, "vibrational_entropy_at_298_K_by_PBEsol_in_J/(K·mol_of_atoms)": null, "harmonic_heat_capacity_at_298_K_by_PBEsol_in_J/(K·mol_of_atoms)": null}, "notes_on_the_results": {"notes": ["Structure in PBEsol: {\"group\": \"Pm-3m\", \"cell\": {\"a\": 4.181}, \"sites\": [[\"Ba\", \"1a\", 0, 0, 0], [\"Zr\", \"1b\", 0.5, 0.5, 0.5], [\"O\", \"3c\", 0, 0.5, 0.5]]} Neighbours: Ba has 12 O at 2.96 Å [BaO₁₂ cuboctahedron]. Zr has 6 O at 2.09 Å [ZrO₆ octahedron]. O has 2 Zr at 2.09 Å (180° apart) and 4 Ba at 2.96 Å. The shortest Ba–Zr distance is 3.62 Å.", "Stability: there are imaginary modes at 2 of the 10 wavevectors that were calculated. The lowest mode is 71i cm⁻¹ at R. It has 100% of its kinetic energy on O. O moves furthest. So the crystal would distort at 0 K, unless zero-point motion prevents it. Heat can make such a structure stable, which harmonic phonons can't show.", "At Γ the optical modes are at 89 (×3), 175 (×3), 189 (×3) and 502 (×3) cm⁻¹. That is without the field of a longitudinal wave, with which the highest is 691 cm⁻¹. The whole spectrum's top is 799 cm⁻¹.", "On the zone's boundary, where a wave doubles the cell, the lowest mode at each point is 71i cm⁻¹ at R, 38 cm⁻¹ at M and 76 cm⁻¹ at X.", "The following don't count as values, since they need every mode to be real. With every imaginary mode, which is 0.5% of all, taken as a real one of the same size, the sums over the zone give a mean frequency of 271 cm⁻¹, a zero-point energy of 50.5 meV per atom, and at 298 K an entropy of 27.0 and a heat capacity of 21.0 J/(K·mol of atoms). The lowest gap in the spectrum runs from 418 to 475 cm⁻¹.", "Along (ζ, 0, 0), ζ = 0: 0 (×3), 89 (×2), 130, 175 (×3), 189 (×2), 363, 502 (×2), 691; ζ = 1/8*: 34 (×2), 65, 96 (×2), 145, 182, 183 (×2), 193 (×2), 371, 500 (×2), 697; ζ = 1/4: 56 (×2), 104, 108 (×2), 180, 188 (×2), 198, 216 (×2), 391, 496 (×2), 709; ζ = 3/8*: 71 (×2), 114 (×2), 123, 190 (×2), 209, 211, 241 (×2), 410, 491 (×2), 717; ζ = 1/2: 76 (×2), 114 (×2), 129, 191 (×2), 216, 219, 251 (×2), 418, 489 (×2), 720.", "Along (ζ, ζ, 0), ζ = 0: as above; ζ = 1/8*: 45, 49, 82, 105, 111, 141, 172, 192, 194, 205, 215, 375, 499, 509, 699; ζ = 1/4: 67, 69, 96, 127, 129, 171, 183, 217, 226, 261, 275, 392, 490, 531, 732; ζ = 3/8*: 74, 76, 84, 86, 136, 189, 199, 249, 253, 313, 322, 396, 480, 548, 761; ζ = 1/2: 38, 76 (×2), 77, 138, 197 (×2), 263 (×2), 339 (×2), 392, 475, 552, 769.", "Along (ζ, ζ, ζ), ζ = 0: as above; ζ = 1/8*: 54 (×2), 92, 115 (×2), 143, 164, 199 (×2), 228 (×2), 378, 508 (×2), 704; ζ = 1/4: 76 (×2), 85, 125, 131 (×2), 222, 241 (×2), 300 (×2), 386, 526 (×2), 754; ζ = 3/8*: 40, 71 (×2), 86, 89 (×2), 281, 284 (×2), 340 (×2), 367, 537 (×2), 789; ζ = 1/2: 71i (×3), 94 (×3), 302 (×3), 351 (×3), 540 (×2), 799."], "on_the_method": {"caveats": ["Stability: there are imaginary modes at 2 of the 10 wavevectors that were calculated.", "The following don't count as values, since they need every mode to be real. With every imaginary mode, which is 0.5% of all, taken as a real one of the same size, the sums over the zone give a mean frequency of 271 cm⁻¹, a zero-point energy of 50.5 meV per atom, and at 298 K an entropy of 27.0 and a heat capacity of 21.0 J/(K·mol of atoms)."]}}, "run_times": {"this_calculation": ["PBEsol single point, 27 runs: from 2 s (5 atoms, 500 k-points) to 85 s (20 atoms, 64 k-points) on 4 vCPUs (Intel Xeon), summing to 14 min.", "PBEsol relaxation (5 atoms, 128 k-points, 5 steps): 3 s on 4 vCPUs (Intel Xeon).", "PBEsol single point with band energies, 2 runs (5 atoms, 128 k-points): 1 s (bands at 4 k-points) and 2 s (bands at 49 k-points) on 4 vCPUs (Intel Xeon).", "PBEsol DFPT permittivity and Born charges with their ground state (5 atoms, 128 k-points, 128-point k-mesh for the field's response in a reduced basis): 16 s on 4 vCPUs (Intel Xeon).", "phonopy, phonon spectrum and thermal properties from given force constants (5 atoms): 2 s on 4 vCPUs (Intel Xeon).", "phonopy, phonon dispersion from given force constants (5 atoms): 1 s on 4 vCPUs (Intel Xeon).", "Together these used 59 vCPU-minutes."]}}